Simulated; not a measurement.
{"formula": "ZnInAlTe3Se", "space_group": "P1", "property": "spin–orbit splittings at the band edges", "method": {"name": "r²SCAN with spin–orbit coupling", "program": "dft", "known_error": "In our tests on 11 semiconductors with no atom heavier than tellurium, r²SCAN's split-off energies were typically 5% under the measured ones (in Carrier and Wei, arXiv:cond-mat/0403409), while its gaps are usually too narrow, and its spin splittings have had only one test against measurement (Sakano et al., arXiv:1205.3005)."}, "notes": ["The bands, and so the gap, were made self-consistent with spin–orbit coupling, with no atom moved.", "Coordinates of k are in the reciprocal axes of the conventional cell.", "The remaining notes are on the crystal's structure and ground state.", "The gap in r²SCAN+rVV10 is typically 20 to 30% too narrow, by our tests.", "With spin–orbit coupling a gap in r²SCAN+rVV10 is usually too narrow, so it needn't be nearer the real one than the gap without."], "caution": "Some of these results are doubtful; see the notes after them.", "structure": {"cell": {"a": 5.923, "b": 5.919, "c": 7.312, "alpha": 66.11, "beta": 66.42, "gamma": 89.5}, "sites": [["Zn", "1a", 0, 0, 0], ["In", "1a", 0.7546, 0.2362, 0.4863], ["Al", "1a", 0.5191, 0.4771, 0.0029], ["Te", "1a", 0.1608, 0.6351, 0.2533], ["Te", "1a", 0.3626, 0.401, 0.7401], ["Te", "1a", 0.9152, 0.8378, 0.7411], ["Se", "1a", 0.6182, 0.1055, 0.2369]], "relaxed_in": "r²SCAN+rVV10", "starting_structure": "a calculated one from the Open Quantum Materials Database"}, "values": {"r²SCAN_gap_without_the_coupling_eV": 1.64, "r²SCAN_gap_with_the_coupling_eV": 1.44, "valence_top_at": "near k = (0.01, −0.01, 0)", "conduction_bottom_at": "near k = (0.01, 0.01, 0.5)", "valence_spin_splitting_meV": 17, "valence_spin_splitting_coefficient_α_eV_Å": 0.54, "conduction_spin_splitting_meV": 9, "conduction_spin_splitting_coefficient_α_eV_Å": 0.25}, "ground_state": {"method": "r²SCAN+rVV10", "program": "dft", "energy_above_hull_meV_per_atom": 32, "magnetic_order": "none"}, "notes_on_the_results": {"notes": ["Without the coupling, the valence edge at Γ has three levels within 332 meV. With it, the second pair of levels there lies 171 meV lower than the first, and the third 838 meV lower. The closest fit to one threefold level has a split-off energy of 703 meV. That doesn't count as a value, since levels so far apart may be unrelated, and fit by chance.", "Without the coupling, the conduction edge isn't a threefold level that lies clear of the other bands, so it gets no split-off energy.", "Spins at the valence edge: the band's two branches lie 17 meV apart. The edge lies 0.016 Å⁻¹ from Γ, where time reversal makes them meet, and 2.3 meV higher than the band there. Near Γ they part by 2αk, with a linear coefficient α of 0.54 eV Å roughly along [3 −2 0], 0.09 roughly along [0 1 3], and next to nothing at right angles to both. The spins keep mostly to one axis, roughly along [3 3 −2]. Their component along it makes up 100% of their squared length, with each direction of k weighted by its splitting squared. Rashba's pattern makes up 50% of the spins' squared length, with the same weights.", "Spins at the conduction edge: the band's two branches lie 9.2 meV apart. The edge lies 0.019 Å⁻¹ from the zone-boundary point k = (0, 0, 0.5), where time reversal makes them meet, and 2.3 meV lower than the band there. Near that point they part by 2αk, with a linear coefficient α of 0.25 eV Å roughly along [3 3 −2], 0.18 roughly along [3 −2 −1], and next to nothing at right angles to both. The spins mix Rashba's pattern with Dresselhaus's. Their component along any one axis makes up at most 65% of their squared length, with each direction of k weighted by its splitting squared. Rashba's pattern makes up 18% of the spins' squared length, with the same weights."]}, "run_times": {"this_property": ["r²SCAN single point (7 atoms, 48 k-points): 15 s on 4 vCPUs (AMD EPYC).", "r²SCAN single point (7 atoms, 225 k-points): 15 s on 16 vCPUs (AMD EPYC).", "r²SCAN single point with band energies (7 atoms, 48 k-points, bands at 197 k-points): 18 s on 16 vCPUs (AMD EPYC).", "r²SCAN single point with band energies (7 atoms, 48 k-points, bands at 21 k-points): 19 s on 4 vCPUs (AMD EPYC).", "r²SCAN+SOC single point with band energies (7 atoms, 48 k-points, with a search for the band edges over many further k-points): 37 s on 16 vCPUs (AMD EPYC).", "Together these used 21 vCPU-minutes."]}}